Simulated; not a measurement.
{"series": "A molecule breaks one of a surface atom's bonds (the etchant: HF; the surface: β-Si₃N₄(0001) with 6.0 NH₂ and 6.0 NH per nm²; the site: 1; the bond: to *N (a back bond); the atom's end groups: F₂; the atom's bonds to the solid: 2; the earlier steps: 1 × HF; the reacting element: Zr)", "what_changes": "the proton's relay", "about": "These values are gathered from the members' own records, and the series may have further members that aren't given here. A pair of members is compared in the methods that have both. The methods disagree on it if two put it in opposite orders, each by more than any stated margin, and it's otherwise too close to tell if one is within that margin. Signs are counted likewise. A percentage is null where the mean size is within the margin. Agreement between methods doesn't show that they're right.", "quantities": [{"quantity": "the adsorption energy, in eV", "methods_and_checks": ["Plane-wave PAW DFT on slabs in VASP 6.6.1, with no zero-point terms. A learned potential proposed the structures, r²SCAN+rVV10 converged them, and any other method is a single point on those. Where 17 saddles from the same search were set against experiments, mostly for small molecules on silicon and metals, r²SCAN+rVV10's energy from the gas was off by 0.38 eV on average (70% of their mean size), and too low in 16. Against seven measured activation energies of eliminations from silanes, halodisilanes and germanes in the gas, r²SCAN+rVV10 with zero-point terms was off by 0.18 eV on average (8%), and missed our mark on the changes between like reactions (0.28 eV off, or about 100% of their mean size). On those molecules ωB97M-V (7%) and CCSD(T) (5%) met our marks. The highest step of one atom's removal didn't predict the measured activation energies of eight whole etches of Si and SiO₂, and missed our mark. Three of those, all by halogens or their atoms, had a stage for which no path to a stable product was found, and the other five were off by 0.8 eV on average (about 80%). These checks, and any counts of repeated searches, are from calculations in our DFT code, another code. The quickest 26 of 28 steps that were searched afresh in both codes had the same sort of outcome, though in one a search found only a part of the path. Their r²SCAN+rVV10 barriers and other energies differed by a mean 0.018 eV (under 2%), and by at most 0.05 eV but for two reaction energies (0.13 and 0.28 eV), whose searches probably found different products. The other 2 weren't compared. RPBE has no dispersion term, so can put a state that dispersion binds, as it does a large adsorbed molecule, far too high. The methods' agreement is therefore also counted without it."], "members": [{"member": "H₂O", "note": "Its own record lists a doubt. In its adsorbed complex a proton is shared or has passed to a base.", "r²SCAN+rVV10": -1.6, "HSE06-D3(BJ)": -1.41, "rev-vdW-DF2": -1.5, "RPBE": -0.72}, {"member": "none", "note": "Its own record lists a doubt. Its path starts with one bond already parted, for which no saddle was located.", "r²SCAN+rVV10": -0.86, "HSE06-D3(BJ)": -0.76, "rev-vdW-DF2": -0.8, "RPBE": -0.45}], "agreement": {"margin": 0.03, "all methods but RPBE": {"on_each_member's_sign": {"agree": 2, "disagree": 0}, "on_each_pair's_order": {"agree": 1, "disagree": 0}}, "all methods": {"on_each_member's_sign": {"agree": 2, "disagree": 0}, "on_each_pair's_order": {"agree": 1, "disagree": 0}}, "HSE06-D3(BJ) against r²SCAN+rVV10": {"on_each_member's_sign": {"agree": 2, "disagree": 0}, "on_each_pair's_order": {"agree": 1, "disagree": 0}, "mean_difference": 0.145, "mean_absolute_difference_as_percent_of_the_mean_size": 11.8, "mean_absolute_difference_in_changes_between_members_as_percent_of_their_mean_size": 12.2}, "rev-vdW-DF2 against r²SCAN+rVV10": {"on_each_member's_sign": {"agree": 2, "disagree": 0}, "on_each_pair's_order": {"agree": 1, "disagree": 0}, "mean_difference": 0.08, "mean_absolute_difference_as_percent_of_the_mean_size": 6.5, "mean_absolute_difference_in_changes_between_members_as_percent_of_their_mean_size": 5.4}, "RPBE against r²SCAN+rVV10": {"on_each_member's_sign": {"agree": 2, "disagree": 0}, "on_each_pair's_order": {"agree": 1, "disagree": 0}, "mean_difference": 0.645, "mean_absolute_difference_as_percent_of_the_mean_size": 52.4, "mean_absolute_difference_in_changes_between_members_as_percent_of_their_mean_size": 63.5}}}, {"quantity": "the reaction energy, in eV", "methods_and_checks": ["Plane-wave PAW DFT on slabs in VASP 6.6.1, with no zero-point terms. A learned potential proposed the structures, r²SCAN+rVV10 converged them, and any other method is a single point on those. Where 17 saddles from the same search were set against experiments, mostly for small molecules on silicon and metals, r²SCAN+rVV10's energy from the gas was off by 0.38 eV on average (70% of their mean size), and too low in 16. Against seven measured activation energies of eliminations from silanes, halodisilanes and germanes in the gas, r²SCAN+rVV10 with zero-point terms was off by 0.18 eV on average (8%), and missed our mark on the changes between like reactions (0.28 eV off, or about 100% of their mean size). On those molecules ωB97M-V (7%) and CCSD(T) (5%) met our marks. The highest step of one atom's removal didn't predict the measured activation energies of eight whole etches of Si and SiO₂, and missed our mark. Three of those, all by halogens or their atoms, had a stage for which no path to a stable product was found, and the other five were off by 0.8 eV on average (about 80%). These checks, and any counts of repeated searches, are from calculations in our DFT code, another code. The quickest 26 of 28 steps that were searched afresh in both codes had the same sort of outcome, though in one a search found only a part of the path. Their r²SCAN+rVV10 barriers and other energies differed by a mean 0.018 eV (under 2%), and by at most 0.05 eV but for two reaction energies (0.13 and 0.28 eV), whose searches probably found different products. The other 2 weren't compared. RPBE has no dispersion term, so can put a state that dispersion binds, as it does a large adsorbed molecule, far too high. The methods' agreement is therefore also counted without it. A relay comes back unchanged, so it can't change this energy. Any differences here only show which forms of the surface and the product each case's search found."], "members": [{"member": "H₂O", "note": "Its own record lists a doubt. In its adsorbed complex a proton is shared or has passed to a base. It's to the lowest product found, which is at another bond or site than the path. The lowest product also has Zr85–N148 formed, and Zr85–N100 and Zr85–N103 parted, which its energy includes.", "r²SCAN+rVV10": -1.42, "HSE06-D3(BJ)": -1.27, "rev-vdW-DF2": -1.32, "RPBE": -1.25}, {"member": "none", "note": "Its own record lists a doubt.", "r²SCAN+rVV10": -1.41, "HSE06-D3(BJ)": -1.25, "rev-vdW-DF2": -1.31, "RPBE": -1.24}], "agreement": {"margin": 0.03, "all methods but RPBE": {"on_each_member's_sign": {"agree": 2, "disagree": 0}, "on_each_pair's_order": {"agree": 0, "disagree": 0, "too_close_to_tell": 1}}, "all methods": {"on_each_member's_sign": {"agree": 2, "disagree": 0}, "on_each_pair's_order": {"agree": 0, "disagree": 0, "too_close_to_tell": 1}}, "HSE06-D3(BJ) against r²SCAN+rVV10": {"on_each_member's_sign": {"agree": 2, "disagree": 0}, "on_each_pair's_order": {"agree": 0, "disagree": 0, "too_close_to_tell": 1}, "mean_difference": 0.155, "mean_absolute_difference_as_percent_of_the_mean_size": 11.0, "mean_absolute_difference_in_changes_between_members_as_percent_of_their_mean_size": null}, "rev-vdW-DF2 against r²SCAN+rVV10": {"on_each_member's_sign": {"agree": 2, "disagree": 0}, "on_each_pair's_order": {"agree": 0, "disagree": 0, "too_close_to_tell": 1}, "mean_difference": 0.1, "mean_absolute_difference_as_percent_of_the_mean_size": 7.1, "mean_absolute_difference_in_changes_between_members_as_percent_of_their_mean_size": null}, "RPBE against r²SCAN+rVV10": {"on_each_member's_sign": {"agree": 2, "disagree": 0}, "on_each_pair's_order": {"agree": 0, "disagree": 0, "too_close_to_tell": 1}, "mean_difference": 0.17, "mean_absolute_difference_as_percent_of_the_mean_size": 12.0, "mean_absolute_difference_in_changes_between_members_as_percent_of_their_mean_size": null}}}]}